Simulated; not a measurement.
{"formula": "MgMo3S4", "space_group": "P-1", "property": "point defect", "of": {"defect": "interstitial H"}, "method": {"name": "DD-RSH-CAM supercell at one k-point, with the atoms held where r²SCAN left them after a search in PBEsol, and corrected for its size", "program": "VASP 6.6.1, with our DFT code for the band gap and the permittivities, and pydefect 0.10.1 for the correction", "known_error": "Hydrogen's levels were 0.13 eV from measured ones on average in eight semiconductors."}, "notes": ["Charges from +1 to −1 were calculated, in a supercell of 48 atoms whose images lie 9.5 Å apart. There, at one mean-value k-point, away from Γ, VASP relaxed 13 defect structures with PBEsol, and then, with r²SCAN, the best at each charge that the defect held. A relaxation stops, often at its first step in the second functional, once it is predicted to gain under 4 meV more in the first or 8 meV in the second, and that gain is counted. One that runs out of steps may have up to 50 meV left. The size correction (after Kumagai and Oba) uses a static permittivity of 15 to 26 by axis.", "VASP then ran DD-RSH-CAM on three of the defect's structures and on the perfect cell, with the atoms held. Those are the states that were stable in r²SCAN or might become so, and the hybrid hasn't tested any other charge. The valence-band top is the perfect cell's highest level, moved by r²SCAN's step from its k-point to the true top, and the gap of 1.9 eV is DD-RSH-CAM's by our DFT code. DD-RSH-CAM's share of exact exchange falls from 100% at short range to 9% at long range, which is the inverse of the crystal's electronic permittivity, and is half way between at 0.3 Å. Where a band edge is made of d levels whose shell isn't full, DD-RSH-CAM's gap can be far too wide: by 1 to 3 eV in the monoxides from MnO to NiO (Liu et al., 2020, J. Phys.: Condens. Matter 32, 015502). In our tests it is 0.7 eV too wide in TiO₂, whose shell is empty, and in LiCoO₂, whose cobalt has no moment, it is 6.5 eV where HSE06 gives 4.2.", "Only its likeliest places were calculated, so a lower one may have been missed. Only the nearest neighbours are listed, so longer bonds may be left out.", "The remaining notes are on the crystal's structure and ground state.", "The gap in r²SCAN is typically 20 to 30% too narrow, by our tests."], "caution": "The crystal's structure or ground state is in some doubt; see the notes after the results.", "structure": {"cell": {"a": 6.691, "b": 6.627, "c": 6.571, "alpha": 98.09, "beta": 90.94, "gamma": 100.07}, "sites": [["Mg", "2i", 0.1026, 0.291, -0.0169], ["Mo", "2i", 0.2359, 0.0313, 0.4164], ["Mo", "2i", 0.3962, 0.7282, 0.5411], ["Mo", "2i", 0.4562, 0.0957, 0.7694], ["S", "2i", 0.1128, 0.8767, 0.7312], ["S", "2i", 0.2101, 0.673, 0.2027], ["S", "2i", 0.2894, 0.3616, 0.636], ["S", "2i", 0.402, 0.2061, 0.1441]], "relaxed_in": "r²SCAN", "starting_structure": "a calculated one from the Materials Project"}, "values": {"host_band_gap_eV": 1.88, "stable_charges": [1, -1], "transition_levels": [{"charges": "+1/-1", "above_valence_band_eV": 1.55, "below_conduction_band_eV": 0.32}]}, "ground_state": {"method": "r²SCAN", "program": "our DFT code", "energy_above_hull_meV_per_atom": 0, "magnetic_order": "none"}, "notes_on_the_results": {"notes": ["As the Fermi level rises through the gap, the defect's charge goes from +1 to −1. (+1/−1) lies 1.55 eV above the valence-band top and 0.32 eV below the conduction-band bottom. It takes more than one electron at once (negative U), and there the charge 0 lies 0.17 eV higher.", "Counting from the valence-band top, the study from r²SCAN's energies, in HSE06's gap of 1.9 eV, has (+1/−1) at 1.56 eV. That puts (+1/−1) 0.33 eV below HSE06's conduction-band bottom.", "At a charge of +1, it has 6 Mo at 1.88 to 1.93 Å. At a charge of −1, it has 1 Mo at 1.70 Å.", "The remaining notes are on the crystal's structure and ground state.", "The crystal's relaxation moved far from the starting structure."]}, "run_times": {"this_property": ["Our DFT code, r²SCAN DFPT permittivity and Born charges with their ground state (16 atoms, 90 k-points, further k-points of its own for the field's response): 50 s on 16 vCPUs (AMD EPYC).", "Our DFT code, RPA@r²SCAN dielectric matrix at one q-point with its ground state (16 atoms, 2 k-points, 1,184 empty bands, 150 eV screening cutoff): 35 s on 16 vCPUs (AMD EPYC).", "Our DFT code, DD-RSH-CAM single point (16 atoms, 60 k-points): 5.6 min on 16 vCPUs (Intel Xeon 6975P-C).", "Our DFT code, DD-RSH-CAM's screened stand-in single point with band energies (16 atoms, 60 k-points, bands at 10 k-points): 8.4 min on 16 vCPUs (Intel Xeon).", "Our DFT code, r²SCAN single point (16 atoms, 36 k-points): 9 s on 4 vCPUs (AMD EPYC).", "Our DFT code, HSE06 single point with band energies (16 atoms, 60 k-points, bands at 10 k-points): 6.1 min on 16 vCPUs (Intel Xeon).", "Our DFT code, r²SCAN single point with band energies (16 atoms, 80 k-points, bands at 4 k-points): 5 s on 16 vCPUs (AMD EPYC).", "Our DFT code, r²SCAN DFPT Γ-point phonons, permittivity and Born charges with their ground state (16 atoms, 90 k-points, further k-points of its own for the field's response): 74 s on 16 vCPUs (AMD EPYC).", "pydefect, finite-size charge corrections, 15 runs: 2 to 3 s each on 4 vCPUs, summing to 37 s.", "Its runs, timed or not, include those on the perfect crystal, and the semilocal search for the defect's structures."]}}